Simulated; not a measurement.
{"fragment": "I", "formula": "I", "covered_by": "(MeCp)*, 3 in the cell, or 1.9 a nm²", "abbreviations": {"MeCp": "methylcyclopentadienyl, C6H7"}, "face": "Ir(111)", "about": "Part of a network of reactions for the thermal atomic layer deposition of Ir on itself. The slab was cut from the crystal at rev-vdW-DF2's lattice (a = 3.859 Å), and is 11.1 Å thick, with its lowest 67% of atoms held. In rev-vdW-DF2's tests of this slab with Cl, CO and an adatom, a finer k-mesh than the energies' moved an energy of adsorption by up to 0.02 eV (1.0%), a wider cell (where the site was the same) by 0.05 eV (2.3%), and more held layers by 0.06 eV (2.9%), where the percentages are of those energies' mean size.", "method": "Plane-wave PAW DFT in our DFT code. rev-vdW-DF2 made the structures and vibrations, from starts that learned potentials proposed, and r²SCAN+rVV10, optB88-vdW and RPBE are single points on those structures. optB88-vdW is close kin to rev-vdW-DF2, so their agreement shows little. RPBE has no dispersion, so it binds large fragments too weakly, to the slab and to each other. A star marks what is adsorbed. Energies are electronic, with no zero-point energy unless they say so. PET-MAD ran with D3 dispersion. The slab is Ir150, with its lowest 100 atoms held, in a cell of 1.61 nm² by 27.5 Å, with a dipole correction. Its k-mesh is 2×2 shifted for structures and 3×3 shifted for energies, which are extrapolated from a Gaussian smearing of 0.2 eV. Each energy had a search for lower electronic states. rev-vdW-DF2's also tested for a magnet, and the other methods have spin only where it found one. In a bond or a structure the slab's atoms are marked (s) and the layer's (l), and z is from the slab's highest atom under the layer alone. Atoms count as bonded within 1.22 times the sum of their covalent radii plus 0.1 Å, and hollows of different stacking aren't told apart. Wavenumbers are with the slab held still, so by the reduced mass the stretch of a bond to one of its atoms is too low, by up to about half where that atom is much the lighter. The layer is held still too, so the stretch of a heavy atom's bond to one of its light atoms can be several times too low. The layer's copies are spectators, and whatever the equation names is added to them. Every structure has that same count, which stay whole on the slab but are arranged anew, and its energy is taken against the layer alone, as its own search arranged it, which needn't be the lowest way. What is added can squeeze the spectators into the rest of a small cell, which can cost more than on a wide face at this coverage. Only a metal atom that is added, bare or in a complex, may bond to spectators, and not if one of its ligands is their like. Any other bond to one counts as another species, and so as another step. Whether such a layer would form, or last at a process's temperature, isn't tested here.", "the_layer_alone_in_rev-vdW-DF2": {"copies_by_their_bonds": {"C to 1 Ir (×5)": 3}}, "known_errors": ["Against 9 binding energies of H, O and small molecules on Ru, Rh and Ir, derived from measurements, the mean absolute error was 0.33 eV (29% of the mean size) in rev-vdW-DF2, 0.49 (43%) in r²SCAN+rVV10, 0.33 (29%) in optB88-vdW and 0.29 (25%) in RPBE. In rev-vdW-DF2, all of them were too strong. RPBE's error is mostly that of NH₃ and two alkanes, which it binds too weakly or not at all. In rev-vdW-DF2, 7 differences between them of over 0.2 eV (0.61 on average) were 25% off, and 100% had the right sign. So rev-vdW-DF2 missed our pass mark (0.2 eV and 25%, with differences under 50% off and 85% right in sign). Trends between faces are barely tested. No measured case had a halogen, a precursor or a large ligand, or was on Mo or a compound.", "That check is of clean faces. Among spectators only two values were checked, water's binding among O on Ru and CO's barrier to burning among O on Rh (with 0.44 of a layer, against the measured 0.5), and the mean absolute error was 0.18 eV (20% of the mean size) in rev-vdW-DF2, 0.33 (37%) in r²SCAN+rVV10, 0.18 (21%) in optB88-vdW and 0.27 (30%) in RPBE. These are too few for a pass.", "A lower arrangement may exist. A fragment that is no step's reactant has seldom had such a start.", "Of 161 random states and tops on covered faces, a search twice as long from another seed found one lower by over 0.1 eV for 29 (18%), by 1.12 eV at most, and only a higher one for 25. It found one for 1 of the 2 that had none.", "In 14 random cases with no spin in the narrower cells, VASP's r²SCAN+rVV10 gave the saddles' heights over their two ends within 0.008 eV of this program's on average (1.0% of their mean size), and 0.04 eV at worst."], "search": "The learned potential PET-MAD relaxed 73 starts, and then 32 changes to the lowest. Some were set aside, as it bonded to a spectator (3 starts). Another learned potential relaxed the lowest again. DFT relaxed 4 of the proposed structures.", "reaction": "I(g) → I*", "its_energy_eV": {"covered": {"rev-vdW-DF2": -2.92, "r²SCAN+rVV10": -3.13, "optB88-vdW": -2.87, "RPBE": -2.05, "range": "1.08 eV, 39% of their mean size (0.26 eV without RPBE)", "signs": "agree"}, "clean": {"rev-vdW-DF2": -3.13, "r²SCAN+rVV10": -3.35, "optB88-vdW": -3.02, "RPBE": -2.37}}, "rise_from_the_clean_face_eV": {"rev-vdW-DF2": 0.21, "r²SCAN+rVV10": 0.22, "optB88-vdW": 0.15, "RPBE": 0.32, "range": "0.17 eV, 76% of their mean size (0.07 eV without RPBE)", "signs": "agree"}, "in_rev-vdW-DF2": {"bonded": "I to 3 Ir", "bonded_on_the_clean_face": "I to 3 Ir", "bonds_to_the_slab_Å": {"I1–Ir(s)": [2.76, 2.77, 2.77]}, "bader_charge_e": -0.05, "work_function_eV": {"the_layer_alone": 4.01, "with_it": 3.86}, "wavenumbers_cm-1": "56 61 112", "to_the_nearest_spectators_Å": ["I1–H(l) 3.41", "I1–H(l) 3.87", "I1–H(l) 4.49"], "structure_Å": "I1 0.00 0.00 2.06; Ir(s) -0.01 -1.60 -0.18; Ir(s) -1.42 0.82 -0.17; Ir(s) 1.40 0.82 -0.18; H(l) 1.54 3.00 2.60; H(l) -0.06 -3.86 2.40; H(l) 4.39 -0.88 2.50"}, "notes": ["Some of the clean face's values are from a cell of another width."], "run_times": ["a search for a fragment's layers with the learned potential PET-MAD (241 atoms): 2,875 s on 16 vCPUs (AMD EPYC).", "anneals by molecular dynamics, and relaxations with a learned potential, and not DFT (189 atoms): 151 s on one shared H100.", "relaxations with a learned potential, and not DFT, 2 runs (189 to 190 atoms): 2 s each on one shared H100.", "rev-vdW-DF2 relaxation of a slab in our DFT code, 9 runs (189 to 190 atoms): 233 to 504 s each on 16 vCPUs (AMD EPYC).", "a run of our DFT code that needed more memory, 3 runs (189 to 190 atoms): 253 to 425 s each on 16 vCPUs (AMD EPYC).", "rev-vdW-DF2 single point on a slab in our DFT code, with a search for lower electronic states, 3 runs (189 to 190 atoms): 839 to 916 s each on 32 vCPUs (AMD EPYC).", "a search for a fragment's poses with the learned potential PET-MAD (151 atoms): 91 s on 16 vCPUs (Intel Xeon).", "a search for a fragment's poses among spectators with the learned potential PET-MAD (190 atoms): 470 s on 16 vCPUs (Intel Xeon).", "r²SCAN+rVV10 single point on a slab in our DFT code, with a search for lower electronic states, 2 runs (189 to 190 atoms): 650 to 792 s each on 16 vCPUs (AMD EPYC).", "optB88-vdW single point on a slab in our DFT code, with a search for lower electronic states, 2 runs (189 to 190 atoms): 238 to 408 s each on 16 vCPUs (AMD EPYC, Intel Xeon).", "RPBE single point on a slab in our DFT code, with a search for lower electronic states, 2 runs (189 to 190 atoms): 185 to 256 s each on 16 vCPUs (AMD EPYC).", "rev-vdW-DF2 single point on a slab in our DFT code, with a search for lower electronic states (189 atoms): 169 s on 16 vCPUs (AMD EPYC).", "rev-vdW-DF2 force constants of an adsorbate by finite differences in our DFT code (190 atoms): 588 s on 16 vCPUs (Intel Xeon)."]}